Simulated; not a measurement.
{"formula": "KNd2CuS4", "space_group": "Cmcm", "property": "electronic permittivity and Born charges", "method": {"name": "HSE06 perturbation theory, with the ions held, on the structure from r²SCAN", "program": "our DFT code", "known_error": "In our tests of HSE06 on 19 crystals without moments, the electronic permittivity was typically 2% from the measured one, and at worst 35% too low, but no tested crystal had 4f in the core."}, "notes": ["The indices and the reflectance, at normal incidence, hold well below the gap and above the vibrations, and the polarisability is by Clausius and Mossotti's relation. A single permittivity is a mean over directions, and the single index and the reflectance follow from the mean electronic permittivity. The principal indices are listed lowest first, and the birefringence is their spread.", "Tensors have x along a and y in the plane of a and b, and a Born tensor is that of the atom at its site's listed position, with a row for each direction of the field. An element's sites are numbered in the structure's order.", "The structure's stability wasn't tested in HSE06.", "The remaining notes are on the crystal's structure and ground state.", "Nd is calculated as trivalent, with its 4f electrons held in the core, so their moment and levels are left out. Its PAW file is pslibrary's, regenerated with an added f projector that was set by agreement with VASP.", "r²SCAN puts Cu's and Ag's filled d levels too high, so such a compound's gap is typically 0.6 to 1.1 eV too narrow, and can close."], "caution": "Some of these results are doubtful; see the notes after them.", "structure": {"cell": {"a": 4.067, "b": 13.876, "c": 14.003}, "sites": [["K", "4c", 0, 0.1068, 0.25], ["Nd", "8f", 0, 0.3652, 0.0622], ["Cu", "4c", 0, 0.8371, 0.25], ["S", "4a", 0, 0, 0], ["S", "4c", 0, 0.4294, 0.25], ["S", "8f", 0, 0.2634, 0.6159]], "relaxed_in": "r²SCAN", "starting_structure": "a measured one from the Crystallography Open Database"}, "values": {"electronic_permittivity": 5.47, "refractive_index": 2.34, "principal_refractive_indices": [2.221, 2.374, 2.419], "birefringence": 0.198, "reflectance_below_the_gap": 0.161, "electronic_polarisability_Å3_per_formula_unit": 28.2, "electronic_permittivity_tensor": [[5.63, 0, 0], [0, 4.93, 0], [0, 0, 5.85]], "born_charges_e": [{"site": "K", "mean": 1.28, "tensor": [[1.13, 0, 0], [0, 1.53, 0], [0, 0, 1.19]]}, {"site": "Nd", "mean": 4.05, "tensor": [[4.34, 0, 0], [0, 3.51, 0], [0, 0.29, 4.31]]}, {"site": "Cu", "mean": 0.46, "tensor": [[0.66, 0, 0], [0, 0.46, 0], [0, 0, 0.28]]}, {"site": "S1", "mean": -2.84, "tensor": [[-3.62, 0, 0], [0, -3.17, 0.95], [0, 0.89, -1.72]]}, {"site": "S2", "mean": -2.27, "tensor": [[-1.81, 0, 0], [0, -1.46, 0], [0, 0, -3.53]]}, {"site": "S3", "mean": -2.37, "tensor": [[-2.52, 0, 0], [0, -2.19, 0.38], [0, 0.5, -2.41]]}]}, "ground_state": {"method": "r²SCAN", "program": "our DFT code", "energy_above_hull_meV_per_atom": 0, "magnetic_order_without_4f_moments": "none"}, "notes_on_the_results": {"notes": ["The field's k-mesh was a little too coarse. So HSE06's response is corrected by two thirds of the change that r²SCAN shows from that mesh to a converged one, since HSE06's electronic permittivity changed by about that share in our tests. Uncorrected, the mean electronic permittivity is 5.39.", "Where the gap without exact exchange is narrow or closed, as it is here, HSE06's electronic permittivity can be far off."]}, "run_times": {"this_property": ["Our DFT code, HSE06 single point (16 atoms, 24 k-points): 3.4 min on 16 vCPUs (Intel Xeon).", "Our DFT code, HSE06 DFPT permittivity and Born charges with their ground state (16 atoms, 24 k-points): 27 min on 32 vCPUs (Intel Xeon).", "Our DFT code, r²SCAN DFPT permittivity and Born charges with their ground state, 2 runs (16 atoms): 3.2 min (24 k-points) and 7.0 min (80 k-points, 320-point k-mesh for the field's response in a reduced basis) on 16 vCPUs.", "Together these used 18 vCPU-hours."]}}